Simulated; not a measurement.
{"formula": "Na6ZnSn2", "space_group": "C2/m", "property": "orbital make-up of the electronic states", "method": {"name": "r²SCAN, with Löwdin's projections of the states", "program": "our DFT code", "known_error": "In our tests on 61 crystals, our DFT code and VASP agreed within 0.05 eV on a centre and 1 point on a share nine times in ten, but another choice of orbitals often changes a share by 10 to 60% of itself, and typically moves a centre by 0.1 eV, or by 0.3 for an early metal's d and 0.7 for a metal's p."}, "notes": ["Our DFT code projects the states on free atoms' orbitals, made orthogonal by Löwdin's method, and our own script averages over energy, so counts and shares are approximate.", "A shell's centre is the mean energy of the middle 80% of its filled states, over all its element's atoms, and its marks are the means around their 10% and 90% points. Its count includes its share of the bonds, so a formally empty shell has one too.", "In our tests against measurement (in arXiv:1505.05245 and arXiv:2007.11150), r²SCAN put the d states of Zn and Cd 1.6 to 3.2 eV too high.", "Energies are from the valence-band top, and states are counted down to −17 eV. A shell may have gaps between its marks, so its centre is a mean and needn't be a level. Weight in a distant band can pull a mark far out, and the centre too.", "The shares of the highest filled and the lowest empty state are means over any states that are degenerate with them. Those within 0.3 eV can differ, since a flatter band nearby can outweigh that state.", "These states are calculated without spin–orbit coupling, which would split Sn 5p."], "caution": "Some of these results are doubtful; see the notes after them.", "structure": {"cell": {"a": 10.017, "b": 5.459, "c": 9.329, "beta": 98.34}, "sites": [["Na", "4i", 0.1743, 0, 0.5916], ["Na", "4i", 0.2929, 0, 0.9305], ["Na", "4i", 0.4701, 0, 0.2729], ["Zn", "2a", 0, 0, 0], ["Sn", "4i", 0.145, 0, 0.2496]], "relaxed_in": "r²SCAN", "starting_structure": "a measured one from the Crystallography Open Database"}, "values": {"filled_shells": {"Zn 3d": {"electrons_per_atom": 10.0, "centre_eV": -7.57, "lower_mark_eV": -7.9, "upper_mark_eV": -7.3}, "Sn 5s": {"electrons_per_atom": 1.7, "centre_eV": -6.96, "lower_mark_eV": -8.3, "upper_mark_eV": -4.0}, "Sn 5p": {"electrons_per_atom": 4.1, "centre_eV": -1.48, "lower_mark_eV": -3.3, "upper_mark_eV": -0.6}}, "shares_within_0.3_eV_of_the_valence_band_top_percent": {"Sn 5p": 93, "Sn 5s": 1, "Zn 3d": 1, "the rest": 6}, "shares_within_0.3_eV_of_the_conduction_band_bottom_percent": {"Sn 5p": 14, "Sn 5s": 4, "the rest": 82}, "shares_of_the_highest_filled_state_percent": {"Sn 5p": 96, "Zn 3d": 1, "the rest": 3}, "shares_of_the_lowest_empty_state_percent": {"Sn 5p": 7, "Sn 5s": 1, "the rest": 92}}, "ground_state": {"method": "r²SCAN", "program": "our DFT code", "energy_above_hull_meV_per_atom": 0, "magnetic_order": "none"}, "notes_on_the_results": {"notes": ["The rest of the states lies in shells that aren't named, such as most elements' outer s, or in no orbital, as between the atoms. At the conduction-band bottom it is so large that the named shells are a poor description. Most metals' empty p shells aren't projected on, so their neighbours' counts and shares take in part of that weight.", "The remaining notes are on the crystal's structure and ground state.", "In r²SCAN, a gap as narrow as this crystal's is often half the real one, or less."]}, "run_times": {"this_property": ["Our DFT code, r²SCAN single point with density of states (9 atoms, 144 k-points, 864-point k-mesh for the density of states): 25 s on 16 vCPUs (AMD EPYC)."]}}